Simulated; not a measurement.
{"formula": "PrCoAl4", "space_group": "Pmma", "property": "Seebeck coefficient against doping and temperature", "of": {"carriers": "holes"}, "method": {"name": "Boltzmann equation at a constant relaxation time, on r²SCAN's bands with spin–orbit coupling", "program": "VASP 6.6.1 and BoltzTraP2 26.3.1", "known_error": "In our tests on six undoped semimetals at 300 K, it had the wrong sign in four, and missed the measured coefficients by 9 to 177 μV/K. In later tests with our DFT code on ScAs and WSi₂, whose bands overlap by over 1 eV, it had the right signs, and missed their small coefficients by up to 7 μV/K. Our only test on a doped crystal whose bands overlap by over 0.1 eV in r²SCAN was Cu₃SbSe₄, which is really a semiconductor, and there it missed measured coefficients by up to 340 μV/K."}, "notes": ["The bands are VASP's, with its own PAW files, since our DFT code can't give spin–orbit coupling with the PAW files that we made to hold 4f in the core. So their gap without the coupling can differ from the ground state's.", "Each mass is that of one parabolic band with as many holes and the same conductivity or Seebeck coefficient. Those are of the holes alone, and count the undoped crystal's own among them.", "The values without an axis are for grains of all orientations side by side.", "While one sign of carrier conducts, the coefficient depends on how the relaxation time changes with energy, and not on its length. The second set of values has scattering in proportion to the density of states, which in doped crystals missed measurements by more, nearly always falling short, and sometimes had the wrong sign. Among undoped semimetals it had the measured sign in CoSi, NbP, NbAs, TaAs and ScAs, but on r²SCAN's bands not in Fe₂VAl.", "Doping only moves the Fermi level in the static crystal's bands, which is crude at 10²¹ per cm³. Phonon drag and polarons are left out, and whether the crystal can be so doped or so heated isn't calculated.", "The remaining notes are on the crystal's structure and ground state.", "Pr is calculated as trivalent, with its 4f electrons held in the core, so their moment and levels are left out. Its PAW file is pslibrary's, regenerated with an added f projector that was set by agreement with VASP.", "r²SCAN puts the magnetic metals Cr, Fe and Co too low in energy beside many of their compounds, so one that has been made can seem unstable, most of all where that element is among its competing phases."], "caution": "Some of these results are doubtful; see the notes after them.", "values": {"net_doping_per_cm3": [1e+18, 1e+19, 1e+20, 1e+21], "seebeck_coefficient_microvolt_per_K": {"300 K": [-8, -8, -6, 8], "600 K": [-10, -10, -8, 12], "900 K": [-6, -6, -4, 17]}, "seebeck_coefficient_with_scattering_by_density_of_states_microvolt_per_K": {"300 K": [32, 32, 31, 29], "600 K": [53, 53, 53, 50], "900 K": [64, 64, 63, 54]}, "seebeck_coefficient_by_axis_microvolt_per_K": {"a": {"300 K": [-12, -11, -9, 5], "600 K": [-22, -22, -19, 4], "900 K": [-24, -24, -22, 2]}, "b": {"300 K": [-2, -2, 1, 17], "600 K": [1, 1, 3, 27], "900 K": [7, 7, 10, 33]}, "c": {"300 K": [-9, -9, -9, 2], "600 K": [-7, -7, -6, 7], "900 K": [1, 1, 2, 15]}}, "conductivity_over_relaxation_time_1e18_per_ohm_m_s": {"300 K": [75, 75, 74, 76], "600 K": [80, 80, 80, 81], "900 K": [86, 86, 86, 88]}, "conductivity_over_relaxation_time_by_axis_1e18_per_ohm_m_s": {"a": {"300 K": [79, 79, 79, 79], "600 K": [87, 86, 86, 84], "900 K": [94, 94, 93, 91]}, "b": {"300 K": [62, 62, 62, 71], "600 K": [69, 69, 70, 77], "900 K": [78, 78, 79, 86]}, "c": {"300 K": [84, 84, 83, 77], "600 K": [84, 84, 83, 82], "900 K": [86, 86, 86, 88]}}, "undoped_seebeck_coefficient_microvolt_per_K": {"300 K": -8, "600 K": -10, "900 K": -6}, "undoped_seebeck_coefficient_with_scattering_by_density_of_states_microvolt_per_K": {"300 K": 32, "600 K": 53, "900 K": 64}, "undoped_seebeck_coefficient_by_axis_microvolt_per_K": {"a": {"300 K": -12, "600 K": -22, "900 K": -24}, "b": {"300 K": -2, "600 K": 1, "900 K": 7}, "c": {"300 K": -9, "600 K": -7, "900 K": 1}}, "undoped_conductivity_over_relaxation_time_1e18_per_ohm_m_s": {"300 K": 75, "600 K": 80, "900 K": 86}, "undoped_conductivity_over_relaxation_time_by_axis_1e18_per_ohm_m_s": {"a": {"300 K": 79, "600 K": 87, "900 K": 94}, "b": {"300 K": 62, "600 K": 69, "900 K": 78}, "c": {"300 K": 84, "600 K": 84, "900 K": 86}}, "undoped_carriers_of_each_sign_per_cm3": {"300 K": 7.5e+20, "600 K": 8.7e+20, "900 K": 1e+21}, "fermi_level_below_the_valence_band_top_eV": {"300 K": [0.56, 0.56, 0.57, 0.66], "600 K": [0.58, 0.58, 0.59, 0.67], "900 K": [0.6, 0.6, 0.61, 0.68]}, "conductivity_mass_in_electron_masses": {"300 K": [0.4, 0.4, 0.4, 0.49], "600 K": [0.43, 0.44, 0.44, 0.51], "900 K": [0.48, 0.48, 0.48, 0.54]}, "seebeck_mass_in_electron_masses": {"300 K": [0.73, 0.73, 0.73, 0.69], "600 K": [0.71, 0.71, 0.71, 0.76], "900 K": [0.74, 0.74, 0.74, 0.8]}, "highest_power_factor_over_relaxation_time_1e10_W_per_m_K2_s": {"300 K": 0.43, "600 K": 1.3, "900 K": 2.4}, "doping_at_that_power_factor_per_cm3": {"300 K": 1e+21, "600 K": 1e+21, "900 K": 1e+21}, "seebeck_coefficient_at_that_power_factor_microvolt_per_K": {"300 K": 8, "600 K": 12, "900 K": 17}, "overlap_of_these_bands_eV": 0.75}, "structure": {"cell": {"a": 7.661, "b": 4.02, "c": 6.911}, "sites": [["Pr", "2e", 0.25, 0, 0.3855], ["Co", "2e", 0.25, 0, 0.8194], ["Al", "2a", 0, 0, 0], ["Al", "2f", 0.25, 0.5, 0.0414], ["Al", "4j", 0.0718, 0.5, 0.7053]], "relaxed_in": "r²SCAN", "starting_structure": "a calculated one from the Materials Project"}, "ground_state": {"method": "r²SCAN", "program": "our DFT code", "energy_above_hull_meV_per_atom": 3, "magnetic_order_without_4f_moments": "none"}, "notes_on_the_results": {"notes": ["The undoped crystal's own electrons and holes change the coefficient by 10 μV/K or more up to 10²¹ per cm³ at 300 K, up to 10²¹ at 600 K and up to 10²¹ at 900 K, and the second set's often at heavier doping and lower temperature too. Those values, of which some even have their sign reversed, hang on the overlap, and on giving electrons and holes the same relaxation time. In our DFT code and without spin–orbit coupling, HSE06 gives these bands no gap.", "The bands have an overlap of 0.75 eV, against an overlap of 0.80 eV without spin–orbit coupling. A narrow gap or an overlap can change much with the method, and these results with it. The 4f electrons of Pr are held in the core. That leaves out their moments, which would scatter the carriers, and their levels, which may lie in the gap and trap them.", "Within 0.3 eV of their top, the valence bands have maxima at a point near k = (0.13, 0, 0) (2 valleys) and at a point near k = (0.17, 0.1, 0.07) (8 valleys, 0.25 eV lower). Here k is in the reciprocal axes of the conventional cell. Valleys with a barrier of under 15 meV between them count as one.", "BoltzTraP2 interpolated the bands from 776 k-points that symmetry leaves distinct, and misses further points in and around the overlap by about 6 meV.", "If the real crystal has a gap, even HSE06 may leave it too narrow or closed, since the structure was relaxed without one, which can move the bonds that set it.", "The undoped values hang on the overlap, and the coefficient above all on the assumption that electrons and holes have the same relaxation time. At 300, 600 and 900 K the two sets disagree even in its sign, so the bands alone don't settle it.", "The highest power factor is sought among the dopings of 10¹⁷ to 10²¹ per cm³ that give the coefficient the carriers' own sign, and leave the Fermi level within 0.5 eV of the overlap. At 300, 600 and 900 K it is still rising at one of those limits. At 300, 600 and 900 K its coefficient is under 100 μV/K in size, so the carriers' own conduction of heat would leave a poor thermoelectric.", "The remaining notes are on the crystal's structure and ground state.", "Learned potentials relaxed some other structures of this formula and put them higher, and DFT didn't calculate them, so one may still be lower."]}, "run_times": {"this_property": ["VASP, r²SCAN single point, 2 runs (12 atoms): 60 s (24 k-points, light settings) and 10 min (224 k-points) on 4 vCPUs.", "VASP, r²SCAN single point with band energies (12 atoms, 224 k-points, bands at 502 k-points): 15 min on 16 vCPUs (AMD EPYC).", "VASP, r²SCAN+SOC single point with band energies, 4 runs (12 atoms, 240 k-points): from 66 min (bands at 272 k-points) to 2.0 h (bands at 248 k-points) on 16 vCPUs, summing to 5.7 h.", "BoltzTraP2, band interpolation and Boltzmann transport (12 atoms, 28 bands, 776 irreducible k-points): 35 s on 4 vCPUs (Intel Xeon).", "BoltzTraP2, band interpolation and search for valleys (12 atoms, 28 bands, 776 irreducible k-points): 24 s on 4 vCPUs (Intel Xeon).", "Together these used 96 vCPU-hours."]}}